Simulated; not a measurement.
{"formula": "La2RhCu3", "space_group": "Pmm2", "property": "electric field gradients and quadrupole couplings", "method": {"name": "r²SCAN", "program": "dft", "known_error": "In our tests on 74 crystals, 83 quadrupole couplings of various elements lay typically 10% from the measured ones, and within 25% four times in five, though small ones can be far off."}, "notes": ["The gradients are for atoms at rest. Vzz is the tensor's principal value of largest size. A coupling is the size of eQVzz/h, for the isotope's tabulated quadrupole moment Q (Stone, IAEA, INDC(NDS)-0833, 2021). A site's number counts its element's sites in the structure's order."], "caution": "Some of these results are doubtful; see the notes after them.", "structure": {"cell": {"a": 3.954, "b": 4.25, "c": 7.456}, "sites": [["La", "1a", 0, 0, 0], ["La", "1b", 0, 0.5, 0.4721], ["Rh", "1c", 0.5, 0, 0.323], ["Cu", "1c", 0.5, 0, 0.6595], ["Cu", "1d", 0.5, 0.5, 0.1426], ["Cu", "1d", 0.5, 0.5, 0.8178]], "relaxed_in": "r²SCAN", "starting_structure": "a calculated one from the Alexandria database"}, "values": {"sites": {"La1": {"Vzz_1e21_V_per_m2": 3.56, "asymmetry": 0.74, "isotope": "139La", "quadrupole_coupling_size_MHz": 17.7, "highest_NQR_line_MHz": 3.58}, "La2": {"Vzz_1e21_V_per_m2": 2.77, "asymmetry": 0.84, "isotope": "139La", "quadrupole_coupling_size_MHz": 13.8, "highest_NQR_line_MHz": 2.74}, "Rh": {"Vzz_1e21_V_per_m2": 6.18, "asymmetry": 0.21}, "Cu1": {"Vzz_1e21_V_per_m2": 4.95, "asymmetry": 0.33, "Vzz_axis": "along a", "isotope": "63Cu", "quadrupole_coupling_size_MHz": 26.3, "highest_NQR_line_MHz": 13.4}, "Cu2": {"Vzz_1e21_V_per_m2": 6.33, "asymmetry": 0.05, "Vzz_axis": "along a", "isotope": "63Cu", "quadrupole_coupling_size_MHz": 33.7, "highest_NQR_line_MHz": 16.9}, "Cu3": {"Vzz_1e21_V_per_m2": 4.49, "asymmetry": 0.16, "Vzz_axis": "along a", "isotope": "63Cu", "quadrupole_coupling_size_MHz": 23.9, "highest_NQR_line_MHz": 12.0}}}, "ground_state": {"method": "r²SCAN", "program": "dft", "energy_above_hull_meV_per_atom": 41, "magnetic_order": "none"}, "notes_on_the_results": {"notes": ["By Löwdin's projections, Cu1's d orbitals hold 9.75 electrons, and dxy + dx²−y² − (dxz + dyz)/2 − dz² is −0.01, with z along the axis of Vzz; Cu2's d orbitals hold 9.71 electrons, and dxy + dx²−y² − (dxz + dyz)/2 − dz² is 0.00, with z along the axis of Vzz; Cu3's d orbitals hold 9.75 electrons, and dxy + dx²−y² − (dxz + dyz)/2 − dz² is 0.00, with z along the axis of Vzz. These counts move charge from anions to cations, so they compare only between sites with like neighbours, and to about 0.03 electron. A positive imbalance makes Vzz more positive, but uneven p orbitals, which aren't counted, often outweigh it.", "At La1, La2 and Rh, a coarser mesh of k-points may change the gradient by up to a quarter, or by 0.04 × 10²¹ V/m² where it is small.", "Where the asymmetry is near 1, Vzz's sign and axis say little."]}, "run_times": {"this_property": ["r²SCAN single point with electric field gradients (6 atoms, 3,120 k-points): 57 s on 16 vCPUs (AMD EPYC).", "r²SCAN single point with electric field gradients (6 atoms, 1,452 k-points): 88 s on 4 vCPUs (AMD EPYC).", "r²SCAN single point (6 atoms, 720 k-points): 67 s on 4 vCPUs (AMD EPYC).", "Together these used 26 vCPU-minutes."]}}